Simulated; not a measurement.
{"formula": "AcH(CN2)", "space_group": "P2_1/m", "property": "electric field gradients and quadrupole couplings", "method": {"name": "r²SCAN", "program": "dft", "known_error": "In our tests on 74 crystals, 83 quadrupole couplings of various elements lay typically 10% from the measured ones, and within 25% four times in five, though small ones can be far off."}, "notes": ["The gradients are for atoms at rest. Vzz is the tensor's principal value of largest size. A coupling is the size of eQVzz/h, for the isotope's tabulated quadrupole moment Q (Stone, IAEA, INDC(NDS)-0833, 2021). A site's number counts its element's sites in the structure's order.", "We haven't compared a gradient at Ac with measurement, so the known error doesn't cover it.", "Our tests had no ²H, and no ¹⁴N in a molecule. Where water or a CH₃, NH₃ or NH₄ group turns, a measured coupling is an average, and can be far smaller.", "The values leave out spin–orbit coupling.", "The remaining notes are on the crystal's structure and ground state.", "The gap in r²SCAN is typically 20 to 30% too narrow, by our tests."], "structure": {"cell": {"a": 5.515, "b": 4.065, "c": 6.645, "beta": 104}, "sites": [["Ac", "2e", 0.1858, 0.25, 0.2997], ["C", "2e", 0.3315, 0.25, 0.8055], ["N", "2e", 0.1572, 0.25, 0.8905], ["N", "2e", 0.4996, 0.25, 0.713], ["H", "2e", 0.857, 0.25, 0.4883]], "relaxed_in": "r²SCAN", "starting_structure": "a guess, made by putting other elements into another crystal's structure, and relaxing or resizing it with learned potentials"}, "values": {"sites": {"Ac": {"Vzz_1e21_V_per_m2": 19.4, "asymmetry": 0.03}, "C": {"Vzz_1e21_V_per_m2": -4.14, "asymmetry": 0.01}, "N1": {"Vzz_1e21_V_per_m2": 1.18, "asymmetry": 0.32, "Vzz_axis": "at 14° to its shortest bond (to C)", "isotope": "14N", "quadrupole_coupling_size_MHz": 0.581, "highest_NQR_line_MHz": 0.482}, "N2": {"Vzz_1e21_V_per_m2": 1.61, "asymmetry": 0.53, "Vzz_axis": "towards a neighbouring C", "isotope": "14N", "quadrupole_coupling_size_MHz": 0.796, "highest_NQR_line_MHz": 0.703}, "H": {"Vzz_1e21_V_per_m2": -0.25, "asymmetry": 0.6, "isotope": "2H", "quadrupole_coupling_size_MHz": 0.018, "highest_NQR_line_MHz": 0.016}}}, "ground_state": {"method": "r²SCAN", "program": "dft", "energy_above_hull_meV_per_atom": 0, "magnetic_order": "none"}, "notes_on_the_results": {"notes": ["By Löwdin's projections, N1's p orbital along the axis of Vzz holds 1.31 electrons, and the two across it 1.37 each on average; N2's p orbital along the axis of Vzz holds 1.30 electrons, and the two across it 1.38 each on average. These counts move charge from anions to cations, so they compare only between sites with like neighbours, and to about 0.03 electron. In our tests an imbalance of under 0.2 electron followed the gradient poorly."]}, "run_times": {"this_property": ["r²SCAN single point with electric field gradients (10 atoms, 240 k-points): 15 s on 4 vCPUs (AMD EPYC).", "r²SCAN single point (10 atoms, 240 k-points): 14 s on 4 vCPUs (AMD EPYC).", "Together these used 1.9 vCPU-minutes."]}}